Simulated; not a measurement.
{"formula": "Bi3S4Cl", "space_group": "C2/m", "property": "Bader charges", "method": {"name": "r²SCAN+rVV10, with Bader's analysis of the density", "program": "our DFT code", "known_error": "In our tests on over 100 crystals, our DFT code's and VASP's mean charges of an element differed by 0.01 e in the median, and by about 0.3 e at most, in perchlorates, where our DFT code's match a calculation with all the electrons."}, "notes": ["Sites are numbered by element in the order of the structure's list, and are given only where an element's atoms differ by 0.05 e or more.", "A Bader charge is not an oxidation state: in a salt it's usually smaller, and in an alloy it also counts how the atoms share the space.", "Our own script averages the atoms' charges, and gives any maximum of the density on a bond between two like atoms of a non-metal or metalloid to those atoms.", "The values leave out spin–orbit coupling.", "The remaining notes are on the crystal's structure and ground state.", "The ground state's two gaps alone don't show whether spin–orbit coupling has inverted the bands.", "Without spin–orbit coupling, the gap in r²SCAN+rVV10 of a compound of Pb, Bi or Po can be far wider than the real one, as it is in PbTe and Bi₂Te₃.", "With spin–orbit coupling a gap in r²SCAN+rVV10 is usually too narrow, unless the bands are inverted, so it needn't be nearer the real one than the gap without."], "values": {"mean_charges_e": {"Bi": 1.42, "S": -0.89, "Cl": -0.71}, "charges_of_unlike_sites_e": {"Bi1": 1.38, "Bi2": 1.44, "S1": -0.85, "S2": -0.93}, "mean_basin_volumes_Å3": {"Bi": 21.7, "S": 25.6, "Cl": 28.7}}, "structure": {"cell": {"a": 12.793, "b": 4.001, "c": 8.308, "beta": 112.88}, "sites": [["Bi", "2a", 0, 0, 0], ["Bi", "4i", 0.2011, 0, 0.7125], ["S", "4i", 0.1707, 0, 0.3329], ["S", "4i", 0.3634, 0, 0.0536], ["Cl", "2d", 0, 0.5, 0.5]], "relaxed_in": "r²SCAN+rVV10", "starting_structure": "a calculated one, made by putting other elements into a structure from the Materials Project or the Crystallography Open Database and relaxing it with the learned potential PET-OMat"}, "ground_state": {"method": "r²SCAN+rVV10", "program": "our DFT code", "energy_above_hull_meV_per_atom": 11, "magnetic_order": "none"}, "run_times": {"this_property": ["Our DFT code, r²SCAN+rVV10 single point with Bader charges (8 atoms, 225 k-points): 19 s on 4 vCPUs (Intel Xeon)."]}}